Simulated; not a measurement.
{"formula": "Ti6IrGa", "space_group": "Pm-3", "property": "plasma frequency and Fermi velocity", "method": {"name": "r²SCAN", "program": "The DFT code and BoltzTraP2 26.3.1", "known_error": "In our tests on 28 metals, its plasma frequencies missed the measured ones by 13% in the median and were mostly too high, most of all in the magnets Fe and FeSn, at 1.7 and 2.6 times the measured."}, "notes": ["BoltzTraP2 interpolated the bands from 589 irreducible k-points. The sums over the Fermi surface are at 300 K, without spin–orbit coupling. The plasma frequency is Drude's, unscreened. All electrons are taken to have one mean free path λ, which isn't calculated. Correlations that make electrons heavier are left out.", "These are the figures of the magnetic order that is given, and can change much with that order.", "The remaining notes are on the crystal's structure and ground state.", "r²SCAN can give a metal moments that are too large, or that the real one lacks, and can choose the wrong order."], "caution": "The crystal's structure or ground state is in some doubt; see the notes after the results.", "values": {"plasma_frequency_eV": 2.55, "rms_fermi_velocity_1e5_m_per_s": 2.57, "resistivity_times_mean_free_path_1e-16_ohm_m2": 20.7, "spin_polarisation_of_current_percent": 21}, "structure": {"cell": {"a": 5.035}, "sites": [["Ti", "6f", 0.2493, 0, 0.5], ["Ir", "1a", 0, 0, 0], ["Ga", "1b", 0.5, 0.5, 0.5]], "relaxed_in": "r²SCAN", "starting_structure": "a calculated one from the Open Quantum Materials Database"}, "ground_state": {"method": "r²SCAN", "program": "dft", "energy_above_hull_meV_per_atom": 9, "magnetic_order": "ferromagnetic", "kind_of_order_is_decided_in_this_method": false}, "notes_on_the_results": {"notes": ["The mean plasma frequency is 1.99 eV for the majority spin and 1.61 eV for the minority spin, which add in squares. In these sums the two spins have 0.27 and 0.34 states per eV and atom, with root-mean-square velocities of 3.02 and 2.15 × 10⁵ m/s. With one relaxation time, the current's spin polarisation is 21%, in favour of the majority spin.", "The remaining notes are on the crystal's structure and ground state.", "The magnetic order is undecided, since the lowest states are too close to rank with confidence."]}, "run_times": {"this_property": ["r²SCAN single point with band energies, 2 runs (8 atoms, 864 k-points, spin-polarised): 6 s (bands at 45 k-points) and 7 s (bands at 90 k-points) on 16 vCPUs (AMD EPYC).", "r²SCAN single point with band energies, 5 runs (8 atoms, 864 k-points, spin-polarised): from 22 s (bands at 320 k-points) to 1.9 min (bands at 589 k-points) on 4 vCPUs, summing to 4.6 min.", "BoltzTraP2, band interpolation and Boltzmann transport, 4 runs (8 atoms, 14 bands): from 5 s (45 irreducible k-points) to 8 s (589 irreducible k-points) on 4 vCPUs (AMD EPYC), summing to 25 s.", "Together these used 23 vCPU-minutes."]}}